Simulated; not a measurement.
{"formula": "Sc2NiRhAl4", "space_group": "Amm2", "property": "electric field gradients and quadrupole couplings", "method": {"name": "r²SCAN", "program": "our DFT code", "known_error": "In our tests on 74 crystals, 83 quadrupole couplings of various elements lay typically 10% from the measured ones, and within 25% four times in five, though small ones can be far off."}, "notes": ["The gradients are for atoms at rest. Vzz is the tensor's principal value of largest size. A coupling is the size of eQVzz/h, for the isotope's tabulated quadrupole moment Q (Stone, IAEA, INDC(NDS)-0833, 2021). A site's number counts its element's sites in the structure's order.", "The gradient at Ni is less sure than the known error says. In our repeats of gradients over 0.3 × 10²¹ V/m² that passed our other checks, our DFT code's and VASP's sizes differed by over a quarter at 17 of 48 sites of Ni and 12 of 44 of Ir, against 4% of all others."], "caution": "Some of these results are doubtful; see the notes after them.", "structure": {"cell": {"a": 6.826, "b": 4.045, "c": 9.512}, "sites": [["Sc", "2a", 0, 0, 0], ["Sc", "2b", 0.5, 0, 0.1347], ["Ni", "2a", 0, 0, 0.2767], ["Rh", "2b", 0.5, 0, 0.8556], ["Al", "4c", 0.1918, 0, 0.7128], ["Al", "4c", 0.2949, 0, 0.4188]], "relaxed_in": "r²SCAN", "starting_structure": "a calculated one from the Open Quantum Materials Database"}, "values": {"sites": {"Sc1": {"Vzz_1e21_V_per_m2": -3.21, "asymmetry": 0.88, "isotope": "45Sc", "quadrupole_coupling_size_MHz": 17.1, "highest_NQR_line_MHz": 3.35}, "Sc2": {"Vzz_1e21_V_per_m2": -4.3, "asymmetry": 0.67, "isotope": "45Sc", "quadrupole_coupling_size_MHz": 22.9, "highest_NQR_line_MHz": 4.67}, "Ni": {"Vzz_1e21_V_per_m2": -2.11, "asymmetry": 0.85, "isotope": "61Ni", "quadrupole_coupling_size_MHz": 8.28, "highest_NQR_line_MHz": 4.62}, "Rh": {"Vzz_1e21_V_per_m2": -1.43, "asymmetry": 0.65}, "Al1": {"Vzz_1e21_V_per_m2": 1.76, "asymmetry": 0.45, "Vzz_axis": "at 72° to its shortest bond (to Ni)", "isotope": "27Al", "quadrupole_coupling_size_MHz": 6.22, "highest_NQR_line_MHz": 1.8}, "Al2": {"Vzz_1e21_V_per_m2": 1.8, "asymmetry": 0.04, "Vzz_axis": "along c", "isotope": "27Al", "quadrupole_coupling_size_MHz": 6.38, "highest_NQR_line_MHz": 1.91}}}, "ground_state": {"method": "r²SCAN", "program": "our DFT code", "energy_above_hull_meV_per_atom": 27, "magnetic_order": "none"}, "notes_on_the_results": {"notes": ["By Löwdin's projections, Al1's p orbital along the axis of Vzz holds 0.79 electrons, and the two across it 0.86 each on average; Al2's p orbital along the axis of Vzz holds 0.76 electrons, and the two across it 0.82 each on average. These counts move charge from anions to cations, so they compare only between sites with like neighbours, and to about 0.03 electron. In our tests an imbalance of under 0.2 electron followed the gradient poorly.", "At Sc1, Sc2, Ni and Rh, a coarser mesh of k-points may change the gradient by up to a quarter, or by 0.04 × 10²¹ V/m² where it is small.", "Where the asymmetry is near 1, Vzz's sign and axis say little."]}, "run_times": {"this_property": ["Our DFT code, r²SCAN single point with electric field gradients, 2 runs (8 atoms): 16 s (1,470 k-points) and 21 s (2,880 k-points) on 16 vCPUs (AMD EPYC).", "Our DFT code, r²SCAN single point (8 atoms, 800 k-points): 47 s on 4 vCPUs (AMD EPYC).", "Together these used 13 vCPU-minutes."]}}